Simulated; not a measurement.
{"formula": "MgCdTe2", "space_group": "I-42d", "property": "point defect", "of": {"defect": "Mg on Cd's site"}, "method": {"name": "HSE06 supercell at one k-point, with the atoms held where r²SCAN+rVV10 left them after a search in PBEsol, and corrected for its size", "program": "VASP 6.6.1, with our DFT code for the band gap and the permittivities, and pydefect 0.10.1 for the correction", "known_error": "This sort of defect wasn't checked systematically, but donors' levels deeper than 0.1 eV were 0.3 eV from measured ones on average, and anion vacancies' 0.5 eV."}, "notes": ["Charges from +2 to −2 were calculated, in a supercell of 48 atoms whose images lie 12.1 Å apart. There, at one mean-value k-point, away from Γ, VASP relaxed 14 defect structures with PBEsol, and then, with r²SCAN+rVV10, the best at each charge that the defect held. A relaxation stops, often at its first step in the second functional, once it is predicted to gain under 4 meV more in the first or 8 meV in the second, and that gain is counted. One that runs out of steps may have up to 50 meV left. The size correction (after Kumagai and Oba) uses a static permittivity of 8.6 to 8.7 by axis.", "An electron that might trap itself beside it wasn't sought. Places off the site weren't searched at a charge of 0, and so small an ion may lie lower at one. Only the nearest neighbours are listed, so longer bonds may be left out.", "The remaining notes are on the crystal's structure and ground state.", "The gap in r²SCAN+rVV10 is typically 20 to 30% too narrow, by our tests.", "With spin–orbit coupling a gap in r²SCAN+rVV10 is usually too narrow, so it needn't be nearer the real one than the gap without."], "caution": "Some of these results are doubtful; see the notes after them.", "values": {"host_band_gap_eV": 2.45, "stable_charges": [0], "transition_levels": []}, "structure": {"cell": {"a": 6.471, "c": 12.977}, "sites": [["Mg", "4a", 0, 0, 0], ["Cd", "4b", 0, 0, 0.5], ["Te", "8d", 0.2441, 0.25, 0.125]], "relaxed_in": "r²SCAN+rVV10", "starting_structure": "a calculated one from the Materials Project"}, "ground_state": {"method": "r²SCAN+rVV10", "program": "our DFT code", "energy_above_hull_meV_per_atom": 3, "magnetic_order": "none"}, "notes_on_the_results": {"notes": ["VASP then ran HSE06 on one of the defect's structures and on the perfect cell, with the atoms held. Those are the states that were stable in r²SCAN or might become so, and the hybrid hasn't tested any other charge. The valence-band top is the perfect cell's highest level, moved by r²SCAN's step from its k-point to the true top, and the gap of 2.5 eV is HSE06's by our DFT code. These values leave out spin–orbit coupling, which narrows the ground state's gap by 0.26 eV.", "The defect is neutral at every Fermi level, with no level found in the gap. No positive state was found to be stable in the gap. No negative state was found to be stable in the gap.", "Counting from the valence-band top, the study from r²SCAN+rVV10's energies, in the same gap, has no level in the gap.", "At a charge of 0, it has 4 Te at 2.80 Å, where Cd had 4 Te at 2.83 Å.", "HSE06 often makes so wide a gap too narrow, by a few tenths of an eV or, in the widest, by over 2 eV, so levels may lie further from one edge or both than is given, and one just inside the true gap may be missed."]}, "run_times": {"this_property": ["Our DFT code, r²SCAN single point, 2 runs (8 atoms): 8 s (32 k-points) and 11 s (147 k-points) on 4 vCPUs (AMD EPYC).", "Our DFT code, r²SCAN single point with band energies, 3 runs (8 atoms): from 6 s (32 k-points, bands at 3 k-points) to 11 s (32 k-points, bands at 39 k-points) on 4 vCPUs (AMD EPYC), summing to 27 s.", "Our DFT code, HSE06 single point (8 atoms, 32 k-points): 25 s on 16 vCPUs (AMD EPYC).", "Our DFT code, r²SCAN DFPT Γ-point phonons, permittivity and Born charges with their ground state (8 atoms, 75 k-points, further k-points of its own for the field's response): 50 s on 16 vCPUs (AMD EPYC).", "pydefect, finite-size charge corrections, 15 runs: 2 to 3 s each on 4 vCPUs, summing to 31 s.", "Its runs, timed or not, include those on the perfect crystal, and the semilocal search for the defect's structures."]}}